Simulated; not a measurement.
{"formula": "Mg3Ni3MnO8", "space_group": "R-3m", "property": "magnetic ground state among collinear orders", "method": {"name": "r²SCAN+U (U = 2.4 eV on Ni and 1.7 eV on Mn)", "program": "dft", "known_error": "On oxides and halides with a U in our tests, it told rightly whether a magnet has a net moment or is an antiferromagnet in 158 of 184, missed measured ordered moments by 0.3 μB on average, and gave an order to 10 of 11 that really have none. Its competing phases and elements may have used one too. Put on one zero, their energies agreed within 0.13 meV per atom in nine of ten, but about one magnetic run in fifty ended in another state."}, "notes": ["The moments are spins alone, and a site's is that within a sphere whose radius is about 0.4 of its atom's shortest bond.", "A label such as O1 counts that element's sites, in the structure's order.", "In our tests on oxides, the gap in r²SCAN with a U missed measured ones by 0.5 eV on average, and was about as often too wide as too narrow."], "caution": "Some of these results are doubtful; see the notes after them.", "values": {"magnetic_order": "ferrimagnetic", "kind_of_order_is_decided_in_this_method": true, "net_moment_μB_per_formula_unit": 3.0, "magnetisation_T": 0.24, "site_moments_μB": {"Ni": 1.7, "Mn": -2.66, "O1": 0.12, "O2": 0.09}, "list_of_orders": [{"order": "the ground state's order (spins opposed in all of the Mn–Ni pairs at 2.94 Å and none of the Ni–Ni pairs at 2.97 Å)", "energy_meV_per_magnetic_atom": -10.2}, {"order": "spins opposed in half of the Mn–Ni pairs at 2.94 Å and none of the Ni–Ni pairs at 2.97 Å", "energy_meV_per_magnetic_atom": -8.6}, {"order": "spins opposed in 5/6 of the Mn–Ni pairs at 2.94 Å and 1/3 of the Ni–Ni pairs at 2.97 Å", "energy_meV_per_magnetic_atom": -7.6}, {"order": "parallel spins", "energy_meV_per_magnetic_atom": 0}]}, "structure": {"cell": {"a": 5.929, "c": 14.354}, "sites": [["Mg", "9d", 0.5, 0, 0.5], ["Ni", "9e", 0.5, 0, 0], ["Mn", "3b", 0, 0, 0.5], ["O", "6c", 0, 0, 0.2487], ["O", "18h", 0.1525, 0.8475, 0.576]], "relaxed_in": "r²SCAN+U (U = 2.4 eV on Ni and 1.7 eV on Mn)", "starting_structure": "a calculated one from the Materials Project"}, "ground_state": {"method": "r²SCAN+U", "program": "dft", "energy_above_hull_meV_per_atom": 7}, "notes_on_the_results": {"notes": ["By their coarse meshes of k-points, the list's energies can be several meV off.", "Spins are opposed in all of the Mn–Ni pairs at 2.94 Å and in none of the Ni–Ni pairs at 2.96 Å.", "This is the lowest state found from ten collinear starts. The list's distances and energies, per Ni or Mn atom, are from rougher runs with fewer k-points, on the structure relaxed from parallel spins. With the two compared states relaxed and with the full k-points, this state lies 10.4 meV per Ni or Mn atom below parallel spins. In rougher runs, whose k-points may differ, another magnetic order has nearly the lowest one's energy, and a gap in r²SCAN+U that is about 0.3 eV wider. The list leaves out further states, from −3.7 up."]}}